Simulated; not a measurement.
{"formula": "CdGeAsP", "space_group": "I2_12_12_1", "property": "phonon spectrum", "method": {"name": "harmonic phonons by finite displacements in r²SCAN", "program": "The DFT code for the forces and phonopy 4.13 for the dynamical matrices, with our own scripts for the force constants, their interpolation and the sums", "known_error": "In our tests of r²SCAN on insulators without moments, the highest optical frequency at Γ, without any longitudinal shift, was typically 1.3% from the measured one (91 crystals) and the entropy at 298 K 1.2% (62), with nine in ten within about 6 and 4%, but one soft polar mode was 30% too low. Those tests had phonopy's usual interpolation, and not this one, which hasn't been tested against measurement. It's least sure for the softest sound waves, which it can make too stiff or too soft, and so for the displacements, above all in layers, chains or molecules."}, "notes": ["The force constants are from frozen waves at 5 distinct wavevectors, on a superlattice that is at least 11 Å across.", "The LO–TO splitting is from Born charges and ε∞ found by perturbation theory with r²SCAN.", "The optical frequencies at Γ are without the shift of the longitudinal modes.", "The sums over the modes are given whether or not the crystal survives to each temperature, and leave out anharmonicity and thermal expansion.", "An instability between the calculated wavevectors could be missed, as could a weak one to a uniform strain.", "The Debye temperature is that of a Debye spectrum with the same mean frequency, and can lie far from the usual one, which rests on the sound waves.", "Wavevectors q are in the reciprocal axes of the conventional cell."], "structure": {"cell": {"a": 5.821, "b": 5.907, "c": 11.077}, "sites": [["Cd", "4c", 0, 0.25, 0.1162], ["Ge", "4c", 0, 0.25, 0.622], ["As", "4a", 0.2748, 0, 0.25], ["P", "4b", 0.25, 0.5369, 0]], "relaxed_in": "r²SCAN", "starting_structure": "a calculated one from the Materials Project"}, "values": {"has_imaginary_modes": false, "highest_frequency_cm-1": 367, "optical_frequencies_at_gamma_cm-1": [54, 57, 78, 79, 100, 113, 160, 172, 194, 199, 201, 231, 237, 260, 269, 272, 281, 334, 334, 355, 355], "highest_longitudinal_frequency_at_gamma_cm-1": 367, "frequencies_at_zone_boundary_cm-1": {"q = (0, 0, 1)": [44, 52, 57, 62, 65, 65, 77, 92, 125, 139, 171, 191, 198, 206, 219, 261, 261, 272, 274, 292, 329, 345, 356, 361], "q = (1/2, 1/2, 0)": [47, 48, 53, 56, 61, 67, 95, 96, 142, 147, 174, 186, 200, 201, 233, 233, 265, 268, 278, 288, 333, 338, 355, 358], "q = (1/2, 0, 1/2)": [52, 53, 58, 72, 76, 85, 95, 100, 131, 133, 166, 176, 185, 212, 221, 237, 259, 265, 282, 285, 333, 338, 360, 364], "q = (0, 1/2, 1/2)": [53, 53, 64, 67, 71, 88, 92, 106, 123, 139, 164, 167, 200, 204, 228, 238, 250, 266, 273, 300, 333, 347, 348, 365]}, "dispersion_cm-1": {"(ζ, 0, 0)": {"ζ = 0": [0, 0, 0, 54, 57, 78, 79, 100, 115, 163, 172, 194, 199, 201, 231, 237, 261, 269, 281, 281, 334, 334, 355, 367], "ζ = 1/4*": [35, 37, 56, 59, 62, 80, 82, 99, 113, 160, 165, 188, 193, 209, 225, 237, 260, 266, 282, 283, 334, 335, 357, 366], "ζ = 1/2*": [50, 56, 56, 68, 84, 87, 91, 97, 124, 150, 155, 183, 183, 212, 221, 238, 260, 266, 281, 286, 333, 337, 360, 364], "ζ = 3/4*": [51, 54, 58, 65, 72, 75, 83, 94, 132, 144, 159, 185, 191, 209, 220, 248, 266, 268, 274, 292, 330, 342, 359, 362], "ζ = 1": [44, 52, 57, 62, 65, 65, 77, 92, 125, 139, 171, 191, 198, 206, 219, 261, 261, 272, 274, 292, 329, 345, 356, 361]}, "(0, ζ, 0)": {"ζ = 0": [0, 0, 0, 55, 57, 78, 79, 101, 113, 160, 173, 194, 199, 204, 231, 237, 260, 272, 272, 281, 334, 350, 355, 355], "ζ = 1/4*": [35, 38, 55, 61, 63, 80, 81, 98, 111, 155, 171, 184, 202, 205, 232, 233, 253, 267, 273, 292, 334, 349, 349, 362], "ζ = 1/2*": [51, 56, 58, 66, 82, 86, 89, 105, 116, 146, 163, 167, 201, 205, 225, 242, 249, 266, 273, 300, 333, 347, 347, 365], "ζ = 3/4*": [49, 59, 60, 63, 68, 74, 84, 96, 132, 141, 164, 178, 198, 206, 221, 255, 257, 267, 273, 298, 330, 346, 352, 363], "ζ = 1": [44, 52, 57, 62, 65, 65, 77, 92, 125, 139, 171, 191, 198, 206, 219, 261, 261, 272, 274, 292, 329, 345, 356, 361]}, "(0, 0, ζ)": {"ζ = 0": [0, 0, 0, 54, 57, 78, 79, 100, 113, 160, 172, 194, 201, 202, 231, 240, 260, 269, 272, 289, 334, 334, 355, 361], "ζ = 1/4*": [20, 20, 32, 54, 57, 76, 79, 96, 110, 162, 176, 191, 201, 203, 225, 246, 261, 268, 272, 290, 334, 336, 356, 361], "ζ = 1/2*": [36, 37, 54, 56, 56, 72, 83, 89, 102, 166, 178, 183, 200, 204, 220, 254, 262, 269, 272, 290, 332, 340, 356, 361], "ζ = 3/4*": [43, 49, 55, 60, 62, 67, 82, 95, 104, 158, 170, 189, 199, 205, 219, 260, 262, 272, 272, 291, 329, 344, 356, 361], "ζ = 1": [44, 52, 57, 62, 65, 65, 77, 92, 125, 139, 171, 191, 198, 206, 219, 261, 261, 272, 274, 292, 329, 345, 356, 361]}}, "density_of_states": {"bin_width_cm-1": 20, "percent_of_modes": [0, 1, 13, 10, 8, 3, 2, 4, 6, 6, 5, 6, 4, 10, 5, 0, 6, 7, 4]}, "mean_frequency_cm-1": 188, "mean_frequency_by_element_cm-1": {"Cd": 100, "Ge": 188, "As": 178, "P": 287}, "debye_temperature_of_the_mean_frequency_K": 361, "widest_gap_cm-1": 29, "branch_groups": [{"branches": 14, "range_cm-1": [0, 212], "kinetic_energy_percent": {"Cd": 41, "As": 28, "Ge": 25}}, {"branches": 6, "range_cm-1": [219, 300], "kinetic_energy_percent": {"As": 35, "P": 32, "Ge": 29}}, {"branches": 4, "range_cm-1": [329, 367], "kinetic_energy_percent": {"P": 80, "Ge": 18}}], "zero_point_energy_meV_per_atom": 35.0, "vibrational_free_energy_meV_per_atom": {"50 K": 34, "100 K": 30, "200 K": 10, "298 K": -19, "600 K": -152, "1000 K": -388}, "vibrational_entropy_J_per_K_mol_atoms": {"50 K": 4.7, "100 K": 12.2, "200 K": 24.6, "298 K": 33.3, "600 K": 50.0, "1000 K": 62.5}, "isochoric_heat_capacity_J_per_K_mol_atoms": {"50 K": 7.5, "100 K": 14.4, "200 K": 20.9, "298 K": 22.9, "600 K": 24.4, "1000 K": 24.7}, "isochoric_specific_heat_at_298_K_J_per_g_K": 0.315, "mean_on_site_force_constant_N_per_m": {"Cd": 92, "Ge": 189, "As": 164, "P": 164}, "rms_displacement_along_one_axis_at_298_K_Å": {"Cd": 0.119, "Ge": 0.09, "As": 0.095, "P": 0.095}, "rms_displacement_along_one_axis_at_0_K_Å": {"Cd": 0.045, "Ge": 0.041, "As": 0.042, "P": 0.05}, "rms_displacement_by_axis_at_298_K_Å": {"Cd": {"a": 0.118, "b": 0.115, "c": 0.124}, "Ge": {"a": 0.092, "b": 0.091, "c": 0.088}, "As": {"a": 0.094, "b": 0.095, "c": 0.097}, "P": {"a": 0.093, "b": 0.092, "c": 0.099}}}, "ground_state": {"method": "r²SCAN", "program": "dft", "energy_above_hull_meV_per_atom": 6, "magnetic_order": "none"}, "notes_on_the_results": {"notes": ["For the interpolation, each force constant, apart from the dipoles' part, which is summed by Ewald's method, is shared among its pair's periodic images, with weights that fall as the seventh power of their distance, and the shares are then adjusted to meet Born and Huang's conditions of rotational invariance and zero stress. That leaves the modes at the superlattice's own wavevectors as they were calculated.", "The zone's boundary is listed only where a wave doubles the cell. The softest mode there has 70% of its kinetic energy on Cd and 29% on As. Cd moves furthest.", "The dispersion's lines are in the reciprocal axes of the conventional cell, and run from Γ up to the wave that doubles the primitive cell. A point with * is interpolated, which is least sure for the lowest branches, and can make a real mode imaginary, or an imaginary one real. At ζ = 0 the longitudinal modes have their shift for that direction.", "The remaining notes are on the crystal's structure and ground state.", "At its size, the gap in r²SCAN is typically 20 to 40% too narrow, by our tests, and can be under half the real one."]}, "run_times": {"this_property": ["r²SCAN single point (8 atoms, 288 k-points): 23 s on 4 vCPUs (AMD EPYC).", "r²SCAN single point, 58 runs: from 14 s (8 atoms, 288 k-points) to 44 s (16 atoms, 144 k-points) on 16 vCPUs (AMD EPYC), summing to 25 min.", "r²SCAN DFPT permittivity and Born charges with their ground state (8 atoms, 200 k-points, further k-points of its own for the field's response): 2.4 min on 16 vCPUs (AMD EPYC).", "phonopy, phonon spectrum and thermal properties from given force constants (8 atoms): 2 s on 4 vCPUs (AMD EPYC).", "phonopy, phonon spectrum and thermal properties from given force constants (8 atoms): 10 s on 1 vCPU (Intel Xeon).", "phonopy, phonon density of states from given force constants (8 atoms): 4 s on 1 vCPU (Intel Xeon).", "phonopy, phonon dispersion from given force constants (8 atoms): 1 s on 1 vCPU (Intel Xeon).", "Together these used 7.3 vCPU-hours."]}}